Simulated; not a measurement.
{"formula": "Cs3AcV2O8", "space_group": "P-3m1", "property": "refractive index and optical absorption", "method": {"name": "r²SCAN by independent particles, moved to HSE06's gap, without excitons, local fields, phonons or spin–orbit coupling", "program": "dft", "known_error": "In our tests on 54 crystals with direct gaps over 1.2 eV, it missed the refractive index measured below the gap by 3% on average, while Abbe numbers were about a quarter too high, and absorption near the edge was often only half the measured."}, "notes": ["The onsets share the error of HSE06's gap. In our tests on 35 oxides of early transition metals to which it gave over 4 eV, HSE06's gap was always wider than the measured one, mostly an edge of absorption, by 1.0 eV on average.", "The remaining notes are on the crystal's structure and ground state.", "In a chromate or an alkali metal's vanadate, the gap in r²SCAN can be too wide, as four were by 15 to 23% in our tests."], "caution": "Some of these results are doubtful; see the notes after them.", "values": {"refractive_index_at_long_wavelengths": 1.82, "electronic_permittivity": 3.32, "refractive_index_at_589_nm": 1.86, "refractive_index_at_589_nm_by_polarisation": {"across c": 1.85, "along c": 1.88}, "birefringence_at_long_wavelengths": 0.033, "birefringence_at_589_nm": 0.034, "abbe_number": 32, "onset_of_direct_absorption_at_1_per_μm_eV": 5.15, "onset_above_band_gap_eV": 0.0, "onset_of_direct_absorption_at_10_per_μm_eV": 5.39, "direct_absorption_at_589_nm_per_μm": 0, "efficiency_of_an_ideal_solar_cell_0.5_μm_thick_by_direct_absorption_percent": 0.0}, "structure": {"cell": {"a": 6.329, "c": 8.412}, "sites": [["Cs", "1a", 0, 0, 0], ["Cs", "2d", "1/3", "2/3", 0.2826], ["Ac", "1b", 0, 0, 0.5], ["V", "2d", "1/3", "2/3", 0.7427], ["O", "2d", "1/3", "2/3", 0.9394], ["O", "6i", 0.1836, 0.8164, 0.6746]], "relaxed_in": "r²SCAN", "starting_structure": "a calculated one from the Alexandria database"}, "ground_state": {"method": "r²SCAN", "program": "dft", "energy_above_hull_meV_per_atom": 0, "magnetic_order": "none"}, "notes_on_the_results": {"notes": ["Every transition is moved up by 1.15 eV, which makes the least direct gap 5.14 eV, as in HSE06. That is also its band gap.", "The transition across r²SCAN's least direct gap, at Γ, is weak: its Kane energy 2|p|²/m is 0.67 eV, as a mean over polarisations (0.60 across c and 0.81 along c). Several states lie at each end, and the Kane energy is summed over those at one end. The first transition at that point whose mean Kane energy is 1 eV or more lies 0.42 eV higher.", "The polarisations' onsets lie close together: their spread, from where one reaches 1 per μm to where all do, is 0.01 eV.", "Up to 12 eV, the mean ε₂, smoothed by 0.1 eV, has 5 peaks, of which the lowest in energy and the most prominent are 3.6 at 5.8 eV, 3.4 at 6.9 eV, 3.9 at 7.8 eV and 4.6 at 8.4 eV.", "Spin–orbit coupling, which is left out, narrows the least direct gap by 0.09 eV, and may move the onsets by as much."]}, "run_times": {"this_property": ["HSE06 single point with band energies (14 atoms, 18 k-points, bands at 3 k-points): 12 s on 16 vCPUs (AMD EPYC).", "r²SCAN single point with independent-particle optics, 2 runs (14 atoms, 72 k-points): 38 s (1 k-point for the optics, 52 empty bands) and 20 min (78 empty bands, k·p interpolation between the k-points) on 4 vCPUs (Intel Xeon).", "Together these used 84 vCPU-minutes."]}}